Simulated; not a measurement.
{"formula": "Pd5Ag", "space_group": "Pmmn", "property": "Bader charges", "method": {"name": "r²SCAN, with Bader's analysis of the density", "program": "our DFT code", "known_error": "In our tests on over 100 crystals, our DFT code's and VASP's mean charges of an element differed by 0.01 e in the median, and by about 0.3 e at most, in perchlorates, where our DFT code's match a calculation with all the electrons."}, "notes": ["A Bader charge is not an oxidation state: in a salt it's usually smaller, and in an alloy it also counts how the atoms share the space.", "Our own script averages the atoms' charges, and gives any maximum of the density on a bond between two like atoms of a non-metal or metalloid to those atoms.", "Electrons between the atoms, as in an electride, count as an atom's unless the density has a maximum there."], "caution": "The crystal's structure or ground state is in some doubt; see the notes after the results.", "values": {"mean_charges_e": {"Pd": -0.03, "Ag": 0.15}, "mean_basin_volumes_Å3": {"Pd": 15.4, "Ag": 14.8}}, "structure": {"origin_choice": 2, "cell": {"a": 3.932, "b": 8.383, "c": 5.572}, "sites": [["Pd", "2a", 0.25, 0.25, 0.1224], ["Pd", "4e", 0.25, 0.5824, 0.6288], ["Pd", "4e", 0.25, 0.5832, 0.1238], ["Ag", "2a", 0.25, 0.25, 0.6223]], "relaxed_in": "r²SCAN", "starting_structure": "a calculated one from the Alexandria database"}, "ground_state": {"method": "r²SCAN", "program": "our DFT code", "energy_above_hull_meV_per_atom": 17, "magnetic_order": "ferromagnetic"}, "repeats": [{"of": "Bader's analysis", "report": ["The program critic2 divided VASP's r²SCAN density of our DFT code's structure among the atoms by Bader's method.", "Bader charges, in e, as each element's mean: Pd −0.03 and Ag +0.15."]}], "notes_on_the_results": {"notes": ["The remaining notes are on the crystal's structure and ground state.", "Another structure of this formula, one from Alexandria in space group P4/mmm, lies 8 meV per atom below the crystal.", "DFT often gives a metal weak moments that the real one lacks, so this one's may not be real."]}, "run_times": {"this_property": ["Our DFT code, r²SCAN single point with Bader charges (12 atoms, 500 k-points, spin-polarised): 69 s on 16 vCPUs (Intel Xeon)."]}}